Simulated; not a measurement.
{"formula": "Ti3MnRu4", "space_group": "P4/mmm", "property": "Mössbauer parameters", "of": {"nucleus": "99Ru"}, "method": {"name": "r²SCAN", "program": "dft", "known_error": "In our tests its isomer shifts missed 11 measured ones by 0.06 mm/s on average, of a range of 1.9."}, "notes": ["The parameters are for atoms at rest. Velocities are for the γ ray of 89.4 keV. The coupling is eQVzz, for the excited level's tabulated quadrupole moment Q of +231 mb (Stone, IAEA, INDC(NDS)-0833, 2021). A site's number counts its element's sites in the structure's order.", "The hyperfine field rests on the calculated magnetic order, leaves out its orbital and dipolar parts, which can be as large, and isn't given as a value. In our tests on two oxides, with parallel spins, it was 0.9 and 2.9 times the measured one.", "The isomer shift is against Ru metal, from the density at the nucleus by a straight line that is fitted to the measured shifts of 11 sites. Four of those are complex ions, which we calculated in salts of our own choice. We haven't compared this nucleus's calculated couplings with measured ones.", "The gradients are those of the magnetic state, whose order, uneven filling of the orbitals or slight distortion can give a site a gradient or an asymmetry that the structure's symmetry forbids.", "The remaining notes are on the crystal's structure and ground state.", "A non-collinear magnetic order, of which none was calculated, may be lower.", "r²SCAN can give a metal moments that are too large, or that the real one lacks, and can choose the wrong order."], "caution": "The crystal's structure or ground state is in some doubt; see the notes after the results.", "structure": {"cell": {"a": 3.063, "c": 12.171}, "sites": [["Ti", "1a", 0, 0, 0], ["Ti", "2g", 0, 0, 0.2544], ["Mn", "1b", 0, 0, 0.5], ["Ru", "2h", 0.5, 0.5, 0.1248], ["Ru", "2h", 0.5, 0.5, 0.3722]], "relaxed_in": "r²SCAN", "starting_structure": "a calculated one from the Alexandria database"}, "values": {"sites": {"Ru1": {"isomer_shift_mm_per_s": 0.02, "quadrupole_coupling_mm_per_s": 0.05, "Vzz_1e21_V_per_m2": 0.69, "asymmetry": 0.3, "Vzz_axis": "along c", "contact_hyperfine_field_T": null}, "Ru2": {"isomer_shift_mm_per_s": -0.09, "quadrupole_coupling_mm_per_s": 0.05, "Vzz_1e21_V_per_m2": 0.68, "asymmetry": 0.15, "Vzz_axis": "towards a neighbouring Ti", "contact_hyperfine_field_T": null}}, "mean_isomer_shift_mm_per_s": -0.03}, "ground_state": {"method": "r²SCAN", "program": "dft", "energy_above_hull_meV_per_atom": 10, "magnetic_order": "antiferromagnetic"}, "notes_on_the_results": {"notes": ["At Ru1, a coarser mesh of k-points changes the quadrupole coupling by 0.01 mm/s.", "At Ru1 the calculation gives a contact hyperfine field of size 2.6 T.", "At Ru2, a coarser mesh of k-points changes the quadrupole coupling by 0.01 mm/s.", "At Ru2 the calculation gives a contact hyperfine field of size 5.5 T.", "By Löwdin's projections, Ru1's d orbitals hold 7.43 electrons, and dxy + dx²−y² − (dxz + dyz)/2 − dz² is +0.01, with z along the axis of Vzz; Ru2's d orbitals hold 7.51 electrons, and dxy + dx²−y² − (dxz + dyz)/2 − dz² is +0.03, with z along the axis of Vzz. These counts move charge from anions to cations, so they compare only between sites with like neighbours, and to about 0.03 electron. A positive imbalance makes Vzz more positive, but uneven p orbitals, which aren't counted, often outweigh it.", "The remaining notes are on the crystal's structure and ground state.", "In its magnetic order, a distortion shifts atoms by up to 0.02 Å, which is averaged out in the structure that is given."]}, "run_times": {"this_property": ["r²SCAN single point with electric field gradients, 2 runs (32 atoms, spin-polarised): 96 s (120 k-points) and 2.4 min (216 k-points) on 16 vCPUs (AMD EPYC).", "r²SCAN single point (32 atoms, 192 k-points, spin-polarised): 2.6 min on 16 vCPUs (AMD EPYC).", "Together these used 1.8 vCPU-hours."]}}